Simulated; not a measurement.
{"formula": "C9H14BrN", "space_group": "P2_1", "property": "orbital make-up of the electronic states", "method": {"name": "r²SCAN+rVV10, with Löwdin's projections of the states", "program": "our DFT code", "known_error": "In our tests on 61 crystals, our DFT code and VASP agreed within 0.05 eV on a centre and 1 point on a share nine times in ten, but another choice of orbitals often changes a share by 10 to 60% of itself, and typically moves a centre by 0.1 eV, or by 0.3 for an early metal's d and 0.7 for a metal's p."}, "notes": ["Our DFT code projects the states on free atoms' orbitals, made orthogonal by Löwdin's method, and our own script averages over energy, so counts and shares are approximate.", "A shell's centre is the mean energy of the middle 80% of its filled states, over all its element's atoms, and its marks are the means around their 10% and 90% points. Its count includes its share of the bonds, so a formally empty shell has one too.", "What a shell has below the lowest energy that is counted, as in the 2s bands of N, O and F, is left out, so its count can be short.", "Energies are from the valence-band top, and states are counted down to −12 eV. A shell may have gaps between its marks, so its centre is a mean and needn't be a level. Weight in a distant band can pull a mark far out, and the centre too.", "The shares of the highest filled and the lowest empty state are means over any states that are degenerate with them. Those within 0.3 eV can differ, since a flatter band nearby can outweigh that state.", "The rest of the states lies in shells that aren't named, such as most elements' outer s, or in no orbital, as between the atoms.", "These states are calculated without spin–orbit coupling, which would split Br 4p.", "The remaining notes are on the crystal's structure and ground state.", "In a crystal of molecules, the gap in r²SCAN+rVV10 was typically 35 to 45% narrower than by G₀W₀ in our tests."], "values": {"filled_shells": {"C 2p": {"electrons_per_atom": 2.9, "centre_eV": -4.19, "lower_mark_eV": -8.4, "upper_mark_eV": -0.7}, "H 1s": {"electrons_per_atom": 0.6, "centre_eV": -5.26, "lower_mark_eV": -9.2, "upper_mark_eV": -2.5}, "N 2p": {"electrons_per_atom": 3.9, "centre_eV": -7.74, "lower_mark_eV": -9.5, "upper_mark_eV": -4.1}, "Br 4p": {"electrons_per_atom": 5.7, "centre_eV": -0.65, "lower_mark_eV": -1.0, "upper_mark_eV": -0.4}}, "shares_within_0.3_eV_of_the_valence_band_top_percent": {"C 2p": 89, "Br 4p": 8, "H 1s": 1, "the rest": 1}, "shares_within_0.3_eV_of_the_conduction_band_bottom_percent": {"C 2p": 87, "H 1s": 3, "the rest": 10}, "shares_of_the_highest_filled_state_percent": {"C 2p": 97, "Br 4p": 1, "H 1s": 1, "the rest": 1}, "shares_of_the_lowest_empty_state_percent": {"C 2p": 86, "H 1s": 4, "the rest": 11}}, "structure": {"cell": {"a": 5.161, "b": 8.126, "c": 11.404, "beta": 95.23}, "sites": [["C", "2a", -0.0005, 0, 0.2576], ["C", "2a", 0.0155, 0.0856, 0.4714], ["C", "2a", 0.0956, 0.2907, 0.1897], ["C", "2a", 0.1233, -0.001, 0.3822], ["C", "2a", 0.133, 0.0824, 0.5861], ["C", "2a", 0.1509, 0.1086, 0.1782], ["C", "2a", 0.3519, 0.9095, 0.4098], ["C", "2a", 0.3608, 0.9934, 0.6129], ["C", "2a", 0.4695, 0.9066, 0.5243], ["H", "2a", -0.005, 0.8744, 0.2228], ["H", "2a", 0.0456, 0.1495, 0.6547], ["H", "2a", 0.1007, 0.5802, 0.9786], ["H", "2a", 0.1087, 0.817, 0.8383], ["H", "2a", 0.1624, 0.6551, 0.5486], ["H", "2a", 0.1378, 0.9339, 0.0453], ["H", "2a", 0.1307, 0.3277, 0.2816], ["H", "2a", 0.2022, 0.5426, 0.7454], ["H", "2a", 0.2119, 0.1196, -0.0003], ["H", "2a", 0.2207, 0.3647, 0.1381], ["H", "2a", 0.3588, 0.0838, 0.197], ["H", "2a", 0.3544, 0.3352, 0.4567], ["H", "2a", 0.4358, 0.8395, 0.3413], ["H", "2a", 0.4527, 0.9934, 0.7023], ["N", "2a", 0.0906, 0.0568, 0.0527], ["Br", "2a", 0.447, 0.7207, 0.0838]], "relaxed_in": "r²SCAN+rVV10", "starting_structure": "a measured one from the Crystallography Open Database"}, "ground_state": {"method": "r²SCAN+rVV10", "program": "our DFT code", "energy_above_hull_meV_per_atom": 99, "magnetic_order": "none"}, "notes_on_the_results": {"notes": ["The remaining notes are on the crystal's structure and ground state.", "Its volume ends 5% smaller than in the measured structure from which it began. The calculation leaves out thermal and zero-point expansion."]}, "run_times": {"this_property": ["Our DFT code, r²SCAN+rVV10 single point with density of states (50 atoms, 45 k-points, 385-point k-mesh for the density of states): 1.7 min on 16 vCPUs (AMD EPYC)."]}}